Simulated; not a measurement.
{"formula": "CsGdHgSe3", "space_group": "Cmcm", "property": "relaxed structure and ground state", "method": {"name": "B3LYP", "program": "dft", "in_general": "The crystal is relaxed with density functional theory in a plane-wave PAW code, using B3LYP, a hybrid functional that was fitted to molecules, with a fifth of exact exchange, with spin. DFT starts from a learned potential's guess (PET-MAD or PET-OMat) where that lies near the starting structure, and from the starting structure too where the guess goes far. A few collinear magnetic orders are tried wherever a moment survives, and the relaxation keeps the starting symmetry unless such an order lowers it. All this is at 0 K, for perfectly ordered crystals, without zero-point energy, spin–orbit coupling, a Hubbard U or long-range dispersion forces. Here r²SCAN relaxes each crystal first and searches its magnetic orders. B3LYP then relaxes it again on a coarser k-mesh, and its energy is corrected to the usual mesh by the change that r²SCAN shows between the two. In HSE06, where we tested it, that leaves an error of about 2 meV per atom in an insulator, and up to 20 in a metal. Where both functionals give a crystal no moments and a gap of over 0.15 eV, and r²SCAN shows that the coarser mesh displaces its structure, that is corrected in the same way."}, "caution": "Some of these results are doubtful; see the notes after them.", "structure": {"cell": {"a": 4.419, "b": 16.578, "c": 11.44}, "sites": [["Cs", "4c", 0, 0.2616, 0.25], ["Gd", "4a", 0, 0, 0], ["Hg", "4c", 0, 0.5496, 0.25], ["Se", "4c", 0, 0.9443, 0.25], ["Se", "8f", 0, 0.3826, 0.5434]], "relaxed_in": "B3LYP", "starting_structure": "a measured one from the Crystallography Open Database", "before_relaxation": {"space_group": "Cmcm", "cell": {"a": 4.276, "b": 15.877, "c": 11.114}, "sites": [["Cs", "4c", 0, 0.2566, 0.25], ["Gd", "4a", 0, 0, 0], ["Hg", "4c", 0, 0.546, 0.25], ["Se", "4c", 0, 0.9392, 0.25], ["Se", "8f", 0, 0.3772, 0.544]]}}, "values": {"volume_Å3_per_atom": 34.92, "density_g_per_cm3": 5.77, "formation_energy_eV_per_atom": -1.391, "band_gap_eV": 2.6, "magnetic_order": "antiferromagnetic", "net_spin_moment_μB_per_formula_unit": 0.0, "largest_atomic_spin_moment_μB": 7.0}, "measured": ["Measured at 153 K: a = 4.276 Å, b = 15.877 Å and c = 11.114 Å (Mitchell et al., Inorganic Chemistry, 2003; COD 4313801). The relaxed volume is 11.1% larger. In the measured cell, the relaxed fractional coordinates put every atom within 0.09 Å of its measured place."], "notes_on_the_results": {"notes": ["Relaxed CsGdHgSe₃: space group Cmcm, 12 atoms in the primitive cell, 34.92 Å³ per atom, 5.77 g/cm³", "Neighbours: Cs has 8 Se (2 at 3.75, 2 at 3.91 and 4 at 4.02 Å). Gd has 6 Se (4 at 2.99 and 2 at 3.01 Å) [GdSe₆ octahedron, angles 85 to 95°]. Hg has 4 Se (2 at 2.62 and 2 at 2.82 Å) [HgSe₄ tetrahedron, angles 103 to 129°]. Se1 has 2 Hg at 2.82 Å, 2 Gd at 3.01 Å and 2 Cs at 3.75 Å. Se2 has 1 Hg at 2.62 Å, 2 Gd at 2.99 Å and 3 Cs (1 at 3.91 and 2 at 4.02 Å). The shortest Gd–Hg distance is 3.71 Å.", "Formation energy: −1.391 eV per atom, from bcc Cs (space group Im-3m), ferromagnetic hcp Gd (space group P6_3/mmc), solid Hg (space group R-3m) and trigonal Se (space group P3_121).", "Magnetism: antiferromagnetic, with no net moment. Spins are opposed in all of the Gd–Gd pairs at 4.42 Å and in all at 5.72 Å. The spins form alternating (112) layers, 3.4 Å apart. The pairs that Se bridges at over 140° are Gd–Se–Gd at 5.72 Å (144°), all opposed. The moments within atomic spheres, whose radii are about 0.4 of each atom's shortest bond and so grow with it, are Gd ±7.00 μB. r²SCAN searched the magnetic orders from nine collinear starts, and its best with opposed spins was then relaxed in B3LYP, as were parallel spins. In B3LYP it lies 1.0 meV per Gd below them. In r²SCAN itself, the best order with opposed spins lies 1.8 meV per Gd below parallel spins.", "r²SCAN had relaxed the crystal to 32.37 Å³ per atom.", "Band gap (B3LYP): 2.60 eV on the run's own k-mesh. The search for edges between its points didn't find this state of the orbitals again, so the gap may be smaller."], "on_the_method": {"caveats": ["The search for edges between its points didn't find this state of the orbitals again, so the gap may be smaller."]}}, "run_times": {"this_calculation": ["r²SCAN single point, 15 runs (spin-polarised): from 10 s (12 atoms, 20 k-points, light settings) to 47 s (24 atoms, 12 k-points, light settings) on 4 vCPUs, summing to 5.0 min.", "r²SCAN single point, 5 runs (spin-polarised): from 9 s (12 atoms, 120 k-points) to 30 s (24 atoms, 60 k-points) on 16 vCPUs, summing to 1.7 min.", "r²SCAN relaxation (12 atoms, 24 k-points, spin-polarised, 5 steps): 9 s on 16 vCPUs (AMD EPYC).", "B3LYP single point (24 atoms, 8 k-points, spin-polarised): 1.8 min on 32 vCPUs (Intel Xeon).", "B3LYP single point (12 atoms, 16 k-points, spin-polarised): 72 s on 16 vCPUs (Intel Xeon).", "PBEsol+U single point, 2 runs (spin-polarised): 11 s (24 atoms, 4 k-points) and 21 s (12 atoms, 10 k-points) on 4 vCPUs.", "B3LYP single point (24 atoms, 8 k-points, spin-polarised): 7.2 min on 32 vCPUs (Intel Xeon).", "B3LYP single point (12 atoms, 16 k-points, spin-polarised): 2.4 min on 16 vCPUs (Intel Xeon).", "B3LYP relaxation (24 atoms, 8 k-points, spin-polarised, 7 steps): 4.7 min on 32 vCPUs (Intel Xeon).", "B3LYP relaxation (12 atoms, 16 k-points, spin-polarised, 7 steps): 3.3 min on 16 vCPUs (Intel Xeon).", "r²SCAN single point with band energies, 2 runs (24 atoms, 60 k-points, spin-polarised): 21 s (bands at 5 k-points) and 70 s (bands at 54 k-points) on 16 vCPUs (AMD EPYC).", "B3LYP single point with band energies (24 atoms, 8 k-points, bands at 3 k-points, spin-polarised): 2.9 min on 32 vCPUs (Intel Xeon).", "Together these used 12 vCPU-hours."]}}